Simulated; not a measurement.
{"material": "MgEr on α-Ga₂O₃(0001)", "family": "contacts to zinc oxide and gallium oxide", "design": {"semiconductor": "alpha-Ga2O3", "face": "(0001)", "contact": "MgEr"}, "name": "MgEr on α-Ga₂O₃(0001)", "semiconductor": "alpha-Ga2O3", "semiconductor_face": "(0001)", "contact": "MgEr", "contact_structure": "relaxed from COD 1524576", "contact_space_group": "Pm-3m", "spin": "none, so any magnetic order is left out", "terminating_element": null, "segregated_element": null, "method": "Periodic cells of alternating semiconductor and contact, each with two interfaces and its own orientation of the contact, which takes the strain. The learned potential PET-MAD chose each cell's endings and arrangement. Our DFT code then relaxed all but the semiconductor's middle in r²SCAN (PAW, 480 eV). A barrier joins r²SCAN's Fermi level to the bulk's HSE06 band edges through the electrostatic potential in that middle, with spin–orbit coupling in the valence edge. It and the interface energy are means of the cell's two interfaces. The interface energy is against the bulk semiconductor and the strained contact, whose strain energy is the learned potential's, at the chemical potentials given, which are in the middle of any range that is left free, and against the pure element for any added atoms. That with no reservoir has each cell at the potentials that favour it least, of those that the two crystals allow. A relaxation has settled once its forces are under 0.12 eV/Å and the next step promises under 0.03 eV, or once they are under 0.35 eV/Å and two steps have gained under 0.03 eV.", "check_against_measurements": {"summary": "This method failed its comparison with measurements on such contacts. Against published electron barriers of 28 contacts on ZnO and β-Ga₂O₃, it was 0.57 eV off (root mean square), and 0.28 eV too low on average. The difference between two contacts was 0.75 eV off, which is worse than the 0.25 eV of predicting none, as it makes barriers vary with the metal far more than measured ones do. Compounds and interface energies are unchecked. That comparison came before the search was made to favour stoichiometric faces, and a rerun of most of its cases was still worse than predicting none. The calculated gaps of ZnO and β-Ga₂O₃ are only 2.50 and 4.19 eV, against a measured 3.35 (as quoted in Allen's thesis, University of Canterbury, 2008) and 4.88 (as quoted by Mock et al., Physical Review B 96, 245205, 2017), so hole barriers are probably too low. So these values are this method's, and aren't known to be a real contact's.", "properties": {}}, "known_limit": "Where our DFT code holds a lanthanide's 4f shell in the core, it uses pslibrary's PAW files with an added f projector. That projector was set by agreement with VASP, so a repeat in VASP isn't wholly independent.", "notes": ["the 4f electrons of Er are held in the core, as for a trivalent atom", "every interface is clean and at 0 K; the search lets the outer 3 to 4 Å of each crystal mix, which for a reactive metal can take up most or all of the contact, as that may be only 11 Å thick", "the search is short and can miss the lowest arrangement, and the barriers have no image lowering or band bending", "the k-mesh is shifted to leave out the zone's centre, so states at a band's very edge aren't sampled; a negative barrier means that the Fermi level lies in the band, and its size is rough", "VASP supplied the band edges' small steps from the k-mesh to the true extrema, and the spin–orbit shift", "the learned potential was given Y in place of Er", "in choosing the cells, any more or less O than a stoichiometric face has was priced at whichever end of the semiconductor's range of chemical potentials favours it least"], "caution": "Some of these results are doubtful; see the notes after them.", "electron_barrier_eV": -0.76, "hole_barrier_eV": 5.39, "hse06_band_gap_eV": 4.62, "interface_energy_J_per_m2": -9.04, "interface_energy_with_no_reservoir_J_per_m2": -5.16, "values_are": "means over the cells", "cells_without_a_result": 0, "barrier_standard_error_eV": 0.27, "barrier_standard_error_is": "from the 0.27 eV by which such a contact's cells usually scatter", "chemical_potentials_against_the_elements_eV": {"Ga": -2.59, "O": -1.72, "Mg": -0.09, "Er": -0.09}, "cells": [{"contact_face": "(111)", "contact_strains_percent": [-6.3, -6.3], "area_angstrom2": 43.0, "formula": "Er12Ga32Mg10O60", "electron_barrier_eV": -0.76, "hole_barrier_eV": 5.39, "interface_energy_J_per_m2": -9.04, "rough_electron_barriers_at_the_semiconductors_upper_and_lower_faces_from_the_field_in_its_middle_eV": [-0.85, -0.67], "depth_of_the_deepest_atom_whose_bonding_differs_from_the_bulks_angstrom": 5.1, "k_mesh": [6, 4, 1], "largest_force_eV_per_angstrom": 0.054, "relaxation_settled": true, "thickest_mixed_layer_angstrom": 1.5, "contact_atoms": 22, "contact_atoms_over_3.6_angstrom_from_the_semiconductors": 8, "structure_from_the_learned_potential": {"lattice_angstrom": [[4.984, 0.0, 0.0], [0.0, 8.633, 0.0], [0.454, 3.872, 33.788]], "species": ["Mg", "Er", "Er", "O", "O", "O", "O", "Er", "O", "Mg", "O", "Er", "Ga", "O", "Ga", "O", "O", "O", "O", "O", "Ga", "Ga", "Ga", "Ga", "O", "O", "O", "O", "O", "O", "Ga", "Ga", "Ga", "Ga", "O", "O", "O", "O", "O", "O", "Ga", "Ga", "Ga", "Ga", "O", "O", "O", "O", "O", "O", "Ga", "Ga", "Ga", "Ga", "O", "O", "O", "O", "O", "O", "Ga", "Ga", "Ga", "Ga", "O", "O", "O", "O", "O", "O", "Ga", "Ga", "Ga", "Ga", "O", "O", "O", "O", "O", "O", "Ga", "Ga", "Ga", "Ga", "O", "O", "O", "O", "O", "Ga", "O", "Ga", "Er", "O", "Mg", "O", "Er", "O", "O", "O", "O", "Er", "Er", "Mg", "Mg", "Mg", "Er", "Er", "Mg", "Mg", "Er", "Er", "Mg", "Mg"], "cartesian_positions_angstrom": [[2.37, 0.015, -13.857], [2.167, 5.273, -13.104], [4.712, 2.277, -13.161], [1.092, 0.704, -12.482], [0.15, 5.853, -12.616], [3.063, 3.538, -12.182], [3.577, 0.649, -12.26], [4.881, 7.8, -11.475], [2.879, 6.454, -11.355], [4.267, 4.769, -11.113], [0.402, 3.062, -11.109], [2.274, 1.778, -10.933], [2.406, 6.978, -9.627], [1.387, 8.544, -9.626], [4.969, 2.851, -9.289], [4.176, 7.144, -9.135], [4.027, 4.416, -9.097], [1.412, 5.572, -9.039], [3.936, 1.342, -9.088], [1.756, 2.678, -8.844], [4.959, 8.6, -8.177], [2.428, 4.323, -8.042], [4.944, 5.759, -7.736], [2.516, 1.486, -7.48], [0.764, 7.318, -6.883], [0.727, 1.286, -6.838], [3.409, 8.608, -6.844], [3.246, 5.655, -6.812], [0.912, 4.308, -6.778], [3.293, 3.022, -6.742], [0.014, 2.884, -5.852], [2.469, 7.184, -5.914], [4.982, -0.018, -5.314], [2.504, 4.331, -5.264], [1.739, 8.513, -4.554], [4.221, 1.555, -4.547], [1.525, 2.866, -4.539], [4.233, 4.191, -4.5], [1.721, 5.894, -4.54], [4.007, 7.181, -4.551], [2.492, 1.439, -3.657], [0.0, 5.755, -3.657], [0.0, 2.878, -3.064], [2.492, 7.194, -3.064], [0.757, 4.445, -2.24], [3.249, 2.75, -2.24], [0.979, 1.439, -2.24], [3.249, 0.128, -2.24], [0.757, 7.066, -2.24], [3.471, 5.755, -2.24], [2.492, 4.316, -1.417], [0.0, 0.0, -1.417], [2.492, 1.439, -0.823], [0.0, 5.755, -0.823], [4.228, 1.311, 0.0], [1.736, 3.006, 0.0], [4.005, 4.316, 0.0], [1.736, 5.627, 0.0], [4.228, 7.322, 0.0], [1.513, 8.633, 0.0], [0.0, 2.878, 0.823], [2.492, 7.194, 0.823], [2.492, 4.316, 1.417], [4.984, 8.633, 1.417], [3.249, 5.884, 2.24], [0.757, 4.188, 2.24], [3.471, 2.878, 2.24], [0.757, 1.567, 2.24], [3.249, 8.505, 2.24], [0.979, 7.194, 2.24], [0.0, 5.755, 3.064], [2.492, 1.439, 3.064], [0.0, 2.878, 3.657], [2.492, 7.194, 3.657], [1.706, 2.739, 4.506], [4.251, 4.466, 4.595], [1.567, 5.766, 4.568], [4.216, 7.063, 4.618], [1.735, 0.101, 4.557], [4.069, 1.443, 4.543], [2.467, 4.277, 5.27], [5.025, 8.616, 5.499], [0.022, 5.798, 5.932], [2.559, 1.418, 5.818], [3.235, 3.063, 6.614], [3.559, 0.159, 6.8], [1.077, 4.427, 6.819], [0.821, 7.248, 6.868], [0.946, 1.34, 6.84], [0.032, 2.926, 7.031], [3.606, 5.819, 7.383], [2.582, 7.382, 7.412], [2.72, 3.942, 8.725], [4.659, 2.755, 8.851], [0.712, 0.984, 8.842], [2.077, 7.843, 9.143], [0.103, 6.581, 9.286], [1.422, 5.068, 10.068], [1.973, 2.125, 9.946], [4.713, 8.566, 10.171], [3.903, 5.023, 10.273], [0.281, 3.434, 10.927], [2.797, 0.359, 10.908], [2.626, 5.565, 11.697], [0.255, 7.064, 13.434], [2.756, 2.805, 13.183], [0.242, 2.324, 14.829], [2.715, 5.327, 15.091], [2.739, 0.005, 14.447], [0.223, 4.547, 17.435], [2.737, 2.003, 17.142], [0.239, 7.894, 16.704], [0.21, 1.762, 19.068], [2.707, 6.526, 18.124]]}, "structure_relaxed_in_r2scan": {"lattice_angstrom": [[4.984, 0.0, 0.0], [0.0, 8.633, 0.0], [0.49, 3.954, 33.399]], "species": ["Mg", "Er", "Er", "O", "O", "O", "O", "Er", "O", "Mg", "O", "Er", "Ga", "O", "Ga", "O", "O", "O", "O", "O", "Ga", "Ga", "Ga", "Ga", "O", "O", "O", "O", "O", "O", "Ga", "Ga", "Ga", "Ga", "O", "O", "O", "O", "O", "O", "Ga", "Ga", "Ga", "Ga", "O", "O", "O", "O", "O", "O", "Ga", "Ga", "Ga", "Ga", "O", "O", "O", "O", "O", "O", "Ga", "Ga", "Ga", "Ga", "O", "O", "O", "O", "O", "O", "Ga", "Ga", "Ga", "Ga", "O", "O", "O", "O", "O", "O", "Ga", "Ga", "Ga", "Ga", "O", "O", "O", "O", "O", "Ga", "O", "Ga", "Er", "O", "Mg", "O", "Er", "O", "O", "O", "O", "Er", "Er", "Mg", "Mg", "Mg", "Er", "Er", "Mg", "Mg", "Er", "Er", "Mg", "Mg"], "cartesian_positions_angstrom": [[2.34, -0.008, -13.804], [2.157, 5.226, -13.106], [4.67, 2.238, -13.12], [1.068, 0.714, -12.433], [0.262, 5.943, -12.478], [3.074, 3.518, -12.143], [3.543, 0.65, -12.206], [4.854, 7.827, -11.439], [2.936, 6.408, -11.353], [4.287, 4.791, -11.126], [0.42, 3.074, -11.128], [2.245, 1.794, -10.95], [2.408, 6.971, -9.678], [1.373, 8.538, -9.664], [4.961, 2.85, -9.327], [4.164, 7.153, -9.109], [4.035, 4.418, -9.085], [1.421, 5.593, -9.012], [3.923, 1.345, -9.084], [1.745, 2.688, -8.849], [4.973, 8.606, -8.191], [2.427, 4.324, -8.052], [4.938, 5.766, -7.75], [2.527, 1.491, -7.507], [0.758, 7.322, -6.859], [0.741, 1.286, -6.817], [3.425, 8.622, -6.808], [3.251, 5.645, -6.786], [0.921, 4.325, -6.754], [3.28, 3.022, -6.718], [0.018, 2.886, -5.868], [2.47, 7.188, -5.927], [4.979, -0.015, -5.328], [2.502, 4.334, -5.276], [1.733, 8.508, -4.526], [4.229, 1.56, -4.517], [1.519, 2.874, -4.51], [4.228, 4.188, -4.477], [1.728, 5.897, -4.513], [4.005, 7.186, -4.522], [2.492, 1.439, -3.657], [0.0, 5.755, -3.657], [0.0, 2.878, -3.064], [2.492, 7.194, -3.064], [0.757, 4.445, -2.24], [3.249, 2.75, -2.24], [0.979, 1.439, -2.24], [3.249, 0.128, -2.24], [0.757, 7.066, -2.24], [3.471, 5.755, -2.24], [2.492, 4.316, -1.417], [0.0, 0.0, -1.417], [2.492, 1.439, -0.823], [0.0, 5.755, -0.823], [4.228, 1.311, 0.0], [1.736, 3.006, 0.0], [4.005, 4.316, 0.0], [1.736, 5.627, 0.0], [4.228, 7.322, 0.0], [1.513, 8.633, 0.0], [0.0, 2.878, 0.823], [2.492, 7.194, 0.823], [2.492, 4.316, 1.417], [4.984, 8.633, 1.417], [3.249, 5.884, 2.24], [0.757, 4.188, 2.24], [3.471, 2.878, 2.24], [0.757, 1.567, 2.24], [3.249, 8.505, 2.24], [0.979, 7.194, 2.24], [0.0, 5.755, 3.064], [2.492, 1.439, 3.064], [0.0, 2.878, 3.657], [2.492, 7.194, 3.657], [1.717, 2.742, 4.482], [4.237, 4.464, 4.571], [1.551, 5.758, 4.53], [4.215, 7.061, 4.594], [1.73, 0.111, 4.529], [4.061, 1.434, 4.515], [2.457, 4.275, 5.287], [5.028, 8.611, 5.506], [0.006, 5.792, 5.941], [2.558, 1.419, 5.823], [3.24, 3.054, 6.626], [3.55, 0.14, 6.769], [1.078, 4.425, 6.819], [0.828, 7.241, 6.836], [0.941, 1.34, 6.833], [0.036, 2.925, 7.069], [3.621, 5.834, 7.443], [2.574, 7.394, 7.456], [2.747, 3.922, 8.753], [4.649, 2.748, 8.88], [0.694, 0.963, 8.869], [1.996, 7.9, 9.138], [0.119, 6.545, 9.238], [1.455, 5.07, 10.028], [1.964, 2.142, 9.947], [4.601, 8.473, 10.045], [3.93, 5.008, 10.23], [0.322, 3.478, 10.914], [2.808, 0.368, 10.895], [2.661, 5.567, 11.643], [0.245, 7.05, 13.402], [2.796, 2.799, 13.09], [0.276, 2.329, 14.677], [2.699, 5.273, 14.934], [2.743, -0.042, 14.45], [0.231, 4.64, 17.18], [2.77, 2.0, 16.92], [0.252, 8.004, 16.627], [0.237, 1.855, 18.841], [2.7, 6.563, 17.851]]}}], "notes_on_the_results": {"notes": ["in cell 1 one or more of the contact's atoms have at least four O neighbours, as in their oxide, which the mixed layer's thickness can miss; the barrier is that of this reacted interface", "in cell 1 the two interfaces together hold much more O than the semiconductor's formula gives, as the search could add and remove atoms; a real contact with less O to draw on could have another barrier", "at electron barriers under 0.27 eV the Fermi level is inside r²SCAN's own conduction band, whose electrons may hold the barrier up", "in its cell the two crystals have mixed, so the interface isn't abrupt: the barrier there is that of the mixed layer found, and not of the contact's own crystal and face, and the interface energy includes the heat of that reaction, as far as this thin cell and short search let it go", "the search could add or remove atoms at the chemical potentials given, as if from a reservoir, and the interface energy includes what that gained; had the two crystals been their only source, with pure elements left over, the same cells would give −5.16 J/m², or less if those elements reacted in turn", "in cell 1 the thin contact has sheared, changed its structure or lost its order, as most atoms in its middle have left its crystal's sites, and the interface energy includes what that gained"]}, "run_times": ["structure search with the learned potential PET-MAD, 3 runs (114 to 166 atoms): 553 to 900 s each on 16 vCPUs (AMD EPYC).", "r²SCAN relaxation in our DFT code (114 atoms): 145 s on 16 vCPUs (Intel Xeon).", "r²SCAN single point in our DFT code (114 atoms): 508 s on 16 vCPUs (Intel Xeon)."]}